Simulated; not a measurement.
{"formula": "NbCo2B4", "space_group": "Immm", "property": "orbital make-up of the electronic states", "method": {"name": "r²SCAN, with Löwdin's projections of the states", "program": "our DFT code", "known_error": "In our tests on 61 crystals, our DFT code and VASP agreed within 0.05 eV on a centre and 1 point on a share nine times in ten, but another choice of orbitals often changes a share by 10 to 60% of itself, and typically moves a centre by 0.1 eV, or by 0.3 for an early metal's d and 0.7 for a metal's p."}, "notes": ["Our DFT code projects the states on free atoms' orbitals, made orthogonal by Löwdin's method, and our own script averages over energy, so counts and shares are approximate.", "A shell's centre is the mean energy of the middle 80% of its filled states, over all its element's atoms, and its marks are the means around their 10% and 90% points. Its count includes its share of the bonds, so a formally empty shell has one too.", "Energies are from the Fermi level, and states are counted down to −12 eV, or −17 for Nb 4d and B 2p. A shell may have gaps between its marks, so its centre is a mean and needn't be a level. Weight in a distant band can pull a mark far out, and the centre too.", "Densities of states are of both spins, and are converged to about 5%, except beside narrow peaks and in dips. Those at the Fermi level are averaged over about 0.1 eV, so beside a steep edge they take in its tail.", "The rest of the states lies in shells that aren't named, such as most elements' outer s, or in no orbital, as between the atoms. Most metals' empty p shells aren't projected on, so their neighbours' counts and shares take in part of that weight.", "The remaining notes are on the crystal's structure and ground state.", "r²SCAN puts the magnetic metals Cr, Fe and Co too low in energy beside many of their compounds, so one that has been made can seem unstable, most of all where that element is among its competing phases."], "structure": {"cell": {"a": 3.032, "b": 3.12, "c": 12.399}, "sites": [["Nb", "2a", 0, 0, 0], ["Co", "4j", 0.5, 0, 0.1867], ["B", "4i", 0, 0, 0.4239], ["B", "4j", 0.5, 0, 0.3476]], "relaxed_in": "r²SCAN", "starting_structure": "a calculated one, made by putting other elements into a structure from the Materials Project or the Crystallography Open Database and relaxing it with the learned potential PET-OMat"}, "values": {"filled_shells": {"Nb 4d": {"electrons_per_atom": 4.2, "centre_eV": -4.4, "lower_mark_eV": -10.0, "upper_mark_eV": -0.9}, "Co 3d": {"electrons_per_atom": 7.8, "centre_eV": -2.19, "lower_mark_eV": -4.8, "upper_mark_eV": -0.6}, "B 2p": {"electrons_per_atom": 2.5, "centre_eV": -5.44, "lower_mark_eV": -9.9, "upper_mark_eV": -2.5}}, "states_at_the_fermi_level_per_eV_per_atom": 0.24, "mean_states_per_eV_per_atom_in_ranges_from_the_fermi_level": {"−1.5 to 0 eV": 0.77, "−0.3 to 0 eV": 0.3, "0 to 0.3 eV": 0.22, "0 to 1.5 eV": 0.31}, "shares_at_the_fermi_level_percent": {"Co 3d": 61, "Nb 4d": 21, "B 2p": 15, "the rest": 3}, "states_at_the_fermi_level_per_eV_per_atom_of_its_element": {"Nb 4d": 0.35, "Co 3d": 0.52, "B 2p": 0.062}}, "ground_state": {"method": "r²SCAN", "program": "our DFT code", "energy_above_hull_meV_per_atom": 10, "magnetic_order": "none"}, "notes_on_the_results": {"notes": ["Within 1.5 eV of the Fermi level the density of states, per eV and atom and averaged over about 0.1 eV, is highest (1.32) at −1.15 eV. It stays above half of that from −1.43 to −0.43 eV. Within 1.5 eV of the Fermi level it is lowest (0.20) at +0.30 eV."]}, "run_times": {"this_property": ["Our DFT code, r²SCAN single point with density of states (7 atoms, 12×12×12 k-mesh, 22×22×22 k-mesh for the density of states): 21 s on 16 vCPUs (AMD EPYC)."]}}